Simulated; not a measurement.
{"formula": "LaTi4(PO4)6", "space_group": "P1", "property": "surface energy and band edges", "of": {"face": "(0 1 -1)", "terminations": ["O, with O at 0.78 Å and O at 0.96 Å beneath it as cut", "LaO3, with O at 0.88 Å beneath it as cut"]}, "method": {"name": "r²SCAN+U (U = 1.4 eV on Ti) on a slab", "program": "dft"}, "notes": ["The cut breaks 4.0 La–O (2.48 to 3.06 Å), 4.0 Ti–O (1.89 to 2.09 Å) and 1.3 P–O (1.55 Å) bonds per nm², for the two new faces together.", "The slab's two sides differ, so its energy and stress are their means, and any pair of numbers is in the order of the terminations.", "In the slab, the orbitals that have a U started from the crystal's own filling. The free atoms were slightly shaken. The outer ions' other fillings weren't searched, and one may lie lower.", "The slab is bare and stoichiometric. A learned potential (PET-OMat) chose its cut and starting positions, from which r²SCAN+U relaxed it, with its middle held.", "The remaining notes are on the crystal's structure and ground state.", "r²SCAN+U can choose the wrong magnetic order, or give one to a crystal that really has none.", "A U can give moments to a compound with one d electron that really has none, as it does the metal SrVO₃, and VO₂, whose ions really pair."], "caution": "Some of these results are doubtful; see the notes after them.", "structure": {"cell": {"a": 8.301, "b": 8.319, "c": 8.945, "alpha": 90.08, "beta": 117.55, "gamma": 119.94}, "sites": [["La", "1a", -0.0159, -0.0091, -0.0067], ["Ti", "1a", 0.2605, 0.644, 0.9396], ["Ti", "1a", 0.2663, 0.144, 0.45], ["Ti", "1a", 0.6655, 0.841, 0.5528], ["Ti", "1a", 0.676, 0.352, 0.0649], ["P", "1a", 0.179, 0.4551, 0.2472], ["P", "1a", 0.1866, 0.2508, 0.7589], ["P", "1a", 0.459, 0.0287, 0.2426], ["P", "1a", 0.47, 0.9631, 0.756], ["P", "1a", 0.7516, 0.751, 0.2446], ["P", "1a", 0.7569, 0.5285, 0.7578], ["O", "1a", 0.1183, 0.2479, 0.2584], ["O", "1a", 0.1777, 0.2033, 0.5876], ["O", "1a", 0.2287, 0.4816, 0.0998], ["O", "1a", 0.2498, 0.4591, 0.801], ["O", "1a", 0.2691, 0.8431, 0.0825], ["O", "1a", 0.3047, 0.8154, 0.7982], ["O", "1a", 0.344, 0.2192, 0.9133], ["O", "1a", 0.3401, 0.9871, 0.5766], ["O", "1a", 0.3389, 0.1127, 0.2676], ["O", "1a", 0.3713, 0.6013, 0.4258], ["O", "1a", 0.5519, 0.3706, 0.5835], ["O", "1a", 0.5823, 0.778, 0.0962], ["O", "1a", 0.5805, 0.9952, 0.4104], ["O", "1a", 0.6031, 0.8906, 0.7449], ["O", "1a", 0.6206, 0.1775, 0.1976], ["O", "1a", 0.6375, 0.1599, 0.8998], ["O", "1a", 0.6905, 0.5438, 0.1949], ["O", "1a", 0.7117, 0.5196, 0.9066], ["O", "1a", 0.7801, 0.7968, 0.4215], ["O", "1a", 0.8188, 0.7309, 0.7359], ["O", "1a", 0.9461, 0.5089, 0.8034], ["O", "1a", 0.9612, 0.1075, 0.7337], ["O", "1a", 0.9733, 0.8948, 0.2584], ["O", "1a", 0.9817, 0.4653, 0.1969]], "relaxed_in": "r²SCAN+U (U = 1.4 eV on Ti)", "starting_structure": "a guess, made by putting other elements into another crystal's structure, and relaxing or resizing it with learned potentials", "slab": {"atoms": 70, "thickness_A": 12.2, "surface_cell": {"a": 8.3, "b": 8.96, "gamma": 90.1}}}, "values": {"mean_surface_energy_J_per_m2": null, "ionisation_energy_eV": null, "electron_affinity_eV": null}, "ground_state": {"method": "r²SCAN+U", "program": "dft", "energy_above_hull_meV_per_atom": 7, "magnetic_order": "ferromagnetic", "kind_of_order_is_decided_in_this_method": false}, "notes_on_the_results": {"notes": ["Those differ slightly, which adds to the error of any difference between the runs, and can by itself fail a check.", "The slab, or the cell that it's set against, may not have kept the crystal's state of spins and orbitals, since the slab has under a quarter of that cell's gap. So its figures are unreliable, and none is given as a value.", "The remaining notes are on the crystal's structure and ground state.", "The magnetic order is undecided, since the lowest states are too close to rank with confidence. The spins lie 8.3 Å or more apart and hardly couple, so they would be paramagnetic at all but the lowest temperatures."], "on_the_method": {"known_error": "None applies, since it gives no value."}}, "run_times": {"this_property": ["The learned potential PET-OMat, first guess at the structure, which DFT may not use (35 atoms): 18 s on 4 vCPUs (AMD EPYC).", "The learned potential PET-OMat, screening and relaxations of candidate slabs, 5 runs: from 3.6 min (at most 96 atoms, 1 face) to 26 min (at most 200 atoms, 9 faces) on 16 vCPUs (AMD EPYC), summing to 50 min.", "r²SCAN+U single point, 14 runs: from 53 s (35 atoms, 80 k-points, spin-polarised) to 50 min (105 atoms, 49 k-points, spin-polarised, cell with vacuum) on 16 vCPUs, summing to 2.8 h.", "r²SCAN+U relaxation in a fixed cell, 2 runs (70 atoms, 9 k-points, spin-polarised, cell with vacuum, 8 steps): 21 to 34 min each on 16 vCPUs.", "r²SCAN+U relaxation in a fixed cell, 8 runs (spin-polarised): from 3.3 min (70 atoms, 9 k-points, cell with vacuum, 9 steps) to 7.0 min (70 atoms, 9 k-points, cell with vacuum, 8 steps) on 16 vCPUs, summing to 44 min.", "r²SCAN+U single point, with its SCF unconverged, 6 runs (105 atoms, spin-polarised, cell with vacuum): from 26 min (16 k-points) to 1.7 h (49 k-points) on 32 vCPUs, summing to 6.3 h.", "r²SCAN+U single point, out of memory, 3 runs (105 atoms, 49 k-points, spin-polarised, cell with vacuum): 14 to 29 s each on 32 vCPUs (Intel Xeon), summing to 65 s.", "r²SCAN+U single point, 4 runs (105 atoms, spin-polarised, cell with vacuum): from 72 min (16 k-points) to 2.5 h (49 k-points) on 32 vCPUs (Intel Xeon), summing to 7.4 h.", "r²SCAN+U single point with band energies, 2 runs (35 atoms, bands at 1 k-point, spin-polarised): 34 s (3×3×3 k-mesh) and 57 s (60 k-points) on 16 vCPUs (AMD EPYC).", "HSE06 single point with band energies (35 atoms, 3×3×3 k-mesh, bands at 6 k-points, spin-polarised): 2.1 min on 32 vCPUs (AMD EPYC).", "Together these used 525 vCPU-hours.", "These runs were for 5 cuts of its faces together."]}}